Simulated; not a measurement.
{"formula": "NaRa2PuO6", "space_group": "Fm-3m", "property": "band gap", "method": {"name": "HSE06, without phonons or spin–orbit coupling", "program": "dft", "known_error": "We have no test on such magnets, and in our tests on four magnetic dioxides of actinides HSE06 missed the measured gap by 0.3 eV on average."}, "notes": ["Whether the gap is direct is judged in the zone of the magnetic cell, which is twice as large as the crystal's primitive cell and folds its bands.", "Spin–orbit coupling, which is left out, splits a partly filled f shell, and may change this gap markedly.", "The remaining notes are on the crystal's structure and ground state.", "Nearly all the compounds of Ra from which the hull is built are copies of like elements' compounds, so a missing competing phase is likelier than usual.", "A partly filled 5f shell has several states in r²SCAN, and a calculation can end in one that is up to 0.1 eV per atom above the lowest, with another gap and another ranking of the magnetic orders.", "r²SCAN puts the filled 5f levels of plutonium too high and the empty ones too low, so the real gap may be much wider than r²SCAN's, as it was by 1.5 to 2 eV in our tests of three dioxides.", "r²SCAN can choose the wrong magnetic order, or give one to a crystal that really has none."], "caution": "The crystal's structure or ground state is in some doubt; see the notes after the results.", "structure": {"cell": {"a": 8.654}, "sites": [["Na", "4a", 0, 0, 0], ["Ra", "8c", 0.25, 0.25, 0.25], ["Pu", "4b", 0.5, 0.5, 0.5], ["O", "24e", 0.2691, 0, 0]], "relaxed_in": "r²SCAN", "starting_structure": "a guess, made by putting other elements into another crystal's structure, with its cell estimated from like compounds, by learned potentials and a fit to DFT's volumes"}, "values": {"band_gap_eV": 3.44, "gap_type": "direct", "least_direct_gap_eV": 3.44, "band_gap_with_spin_orbit_eV": null}, "ground_state": {"method": "r²SCAN", "program": "dft", "energy_above_hull_meV_per_atom": 0, "band_gap_eV": 2.21, "band_gap_with_spin_orbit_eV": 1.52, "magnetic_order": "antiferromagnetic"}, "notes_on_the_results": {"notes": ["HSE06 with spin–orbit coupling isn't set up here for magnets. The change that the coupling makes in r²SCAN would leave a gap of 2.75 eV, but what it does to this partly filled shell there needn't hold in HSE06.", "The remaining notes are on the crystal's structure and ground state.", "The ground state's moments on plutonium are the spins alone, without the orbital moments that spin–orbit coupling brings. The real moments on plutonium, and their order, may be quite different, or they may vanish."]}, "run_times": {"this_property": ["HSE06 single point with band energies, 2 runs (20 atoms, 18 k-points, bands at 5 k-points, spin-polarised): 11 min each on 32 vCPUs (Intel Xeon).", "PBEsol+U single point, 2 runs (20 atoms, 8 k-points, spin-polarised): 16 to 19 s each on 4 vCPUs (Intel Xeon).", "PBEsol+U search for the lowest filling of the orbitals (20 atoms, 8 k-points, spin-polarised, light settings): 13 s on 4 vCPUs (Intel Xeon).", "Together these used 12 vCPU-hours."]}}